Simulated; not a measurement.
{"formula": "KAg2GaF6", "space_group": "P2_1/c", "property": "orbital make-up of the electronic states", "method": {"name": "r²SCAN, with Löwdin's projections of the states", "program": "our DFT code", "known_error": "In our tests on 61 crystals, our DFT code and VASP agreed within 0.05 eV on a centre and 1 point on a share nine times in ten, but another choice of orbitals often changes a share by 10 to 60% of itself, and typically moves a centre by 0.1 eV, or by 0.3 for an early metal's d and 0.7 for a metal's p."}, "notes": ["Our DFT code projects the states on free atoms' orbitals, made orthogonal by Löwdin's method, and our own script averages over energy, so counts and shares are approximate.", "A shell's centre is the mean energy of the middle 80% of its filled states, over all its element's atoms, and its marks are the means around their 10% and 90% points. Its count includes its share of the bonds, so a formally empty shell has one too.", "What a shell has below the lowest energy that is counted, as in the 2s bands of N, O and F, is left out, so its count can be short.", "Energies are from the valence-band top, and states are counted down to −12 eV, or −17 for K 3p and Ga 4s. A shell may have gaps between its marks, so its centre is a mean and needn't be a level. Weight in a distant band can pull a mark far out, and the centre too.", "The shares of the highest filled and the lowest empty state are means over any states that are degenerate with them. Those within 0.3 eV can differ, since a flatter band nearby can outweigh that state.", "The remaining notes are on the crystal's structure and ground state.", "r²SCAN puts Cu's and Ag's filled d levels too high, so such a compound's gap is typically 1 to 2 eV too narrow, and can close."], "caution": "Some of these results are doubtful; see the notes after them.", "structure": {"cell": {"a": 5.789, "b": 6.153, "c": 9.985, "beta": 124.43}, "sites": [["K", "2a", 0, 0, 0], ["Ag", "4e", 0.2226, 0.0464, 0.739], ["Ga", "2d", 0.5, 0, 0.5], ["F", "4e", 0.1927, 0.1588, 0.4637], ["F", "4e", 0.2565, 0.745, 0.8995], ["F", "4e", 0.418, 0.0965, 0.2958]], "relaxed_in": "r²SCAN", "starting_structure": "a calculated one from the Alexandria database"}, "values": {"filled_shells": {"K 3p": {"electrons_per_atom": 6.0, "centre_eV": -11.41, "lower_mark_eV": -11.4, "upper_mark_eV": -11.4}, "Ag 4d": {"electrons_per_atom": 10.0, "centre_eV": -0.73, "lower_mark_eV": -2.3, "upper_mark_eV": -0.2}, "Ga 4s": {"electrons_per_atom": 0.4, "centre_eV": -6.76, "lower_mark_eV": -6.8, "upper_mark_eV": -6.7}, "Ga 4p": {"electrons_per_atom": 0.6, "centre_eV": -4.98, "lower_mark_eV": -5.2, "upper_mark_eV": -3.3}, "F 2p": {"electrons_per_atom": 5.6, "centre_eV": -3.65, "lower_mark_eV": -5.3, "upper_mark_eV": -2.3}}, "shares_within_0.3_eV_of_the_valence_band_top_percent": {"Ag 4d": 80, "F 2p": 19, "the rest": 1}, "shares_within_0.3_eV_of_the_conduction_band_bottom_percent": {"Ga 4s": 4, "F 2p": 3, "Ag 4d": 1, "the rest": 91}, "shares_of_the_highest_filled_state_percent": {"Ag 4d": 76, "F 2p": 23, "the rest": 1}, "shares_of_the_lowest_empty_state_percent": {"Ga 4s": 4, "F 2p": 1, "Ag 4d": 1, "the rest": 93}}, "ground_state": {"method": "r²SCAN", "program": "our DFT code", "energy_above_hull_meV_per_atom": 17, "magnetic_order": "none"}, "notes_on_the_results": {"notes": ["The highest energy at which K 3p holds most of the states is −11.34 eV, and the next band begins 4.45 eV above that.", "The rest of the states lies in shells that aren't named, such as most elements' outer s, or in no orbital, as between the atoms. At the conduction-band bottom it is so large that the named shells are a poor description. Most metals' empty p shells aren't projected on, so their neighbours' counts and shares take in part of that weight."]}, "run_times": {"this_property": ["Our DFT code, r²SCAN single point with density of states (20 atoms, 60 k-points, 630-point k-mesh for the density of states): 50 s on 16 vCPUs (Intel Xeon)."]}}